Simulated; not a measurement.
{"formula": "CsLaSiO4", "space_group": "P2_1/m", "property": "orbital make-up of the electronic states", "method": {"name": "r²SCAN, with Löwdin's projections of the states", "program": "our DFT code", "known_error": "In our tests on 61 crystals, our DFT code and VASP agreed within 0.05 eV on a centre and 1 point on a share nine times in ten, but another choice of orbitals often changes a share by 10 to 60% of itself, and typically moves a centre by 0.1 eV, or by 0.3 for an early metal's d and 0.7 for a metal's p."}, "notes": ["Our DFT code projects the states on free atoms' orbitals, made orthogonal by Löwdin's method, and our own script averages over energy, so counts and shares are approximate.", "A shell's centre is the mean energy of the middle 80% of its filled states, over all its element's atoms, and its marks are the means around their 10% and 90% points. Its count includes its share of the bonds, so a formally empty shell has one too.", "What a shell has below the lowest energy that is counted, as in the 2s bands of N, O and F, is left out, so its count can be short.", "Energies are from the valence-band top, and states are counted down to −12 eV, or −17 for Cs 5p. A shell may have gaps between its marks, so its centre is a mean and needn't be a level. Weight in a distant band can pull a mark far out, and the centre too.", "The shares of the highest filled and the lowest empty state are means over any states that are degenerate with them. Those within 0.3 eV can differ, since a flatter band nearby can outweigh that state.", "The rest of the states lies in shells that aren't named, such as most elements' outer s, or in no orbital, as between the atoms. At the lowest empty state it is so large that the named shells are a poor description. Most metals' empty p shells aren't projected on, so their neighbours' counts and shares take in part of that weight.", "The empty d shell of Cs isn't projected on, so the other atoms' shares take in part of that weight.", "The d shell of La is wide enough to take in part of the neighbours' states, so its weight in the filled states can be too high.", "The f shell of La is empty in the free atom, so its count is mixed in from other states, and its weight in the filled states depends much on the projection.", "r²SCAN puts the empty f levels of La too low, so their share of the lowest empty states can be too high.", "These states are calculated without spin–orbit coupling, which would split Cs 5p.", "The remaining notes are on the crystal's structure and ground state.", "The gap in r²SCAN is typically 20 to 30% too narrow, by our tests."], "structure": {"cell": {"a": 5.922, "b": 5.742, "c": 8.037, "beta": 106.81}, "sites": [["Cs", "2e", 0.2121, 0.25, 0.4328], ["La", "2e", 0.2651, 0.25, 0.9498], ["Si", "2e", 0.7289, 0.25, 0.8425], ["O", "2e", 0.8965, 0.25, 0.7146], ["O", "2e", 0.9054, 0.25, 0.0424], ["O", "4f", 0.4481, 0.5253, 0.1779]], "relaxed_in": "r²SCAN", "starting_structure": "a calculated one from the Alexandria database"}, "values": {"filled_shells": {"Cs 5p": {"electrons_per_atom": 5.9, "centre_eV": -6.51, "lower_mark_eV": -6.8, "upper_mark_eV": -5.8}, "La 5d": {"electrons_per_atom": 1.1, "centre_eV": -2.15, "lower_mark_eV": -4.1, "upper_mark_eV": -0.6}, "La 4f": {"electrons_per_atom": 0.2, "centre_eV": -1.23, "lower_mark_eV": -3.6, "upper_mark_eV": -0.1}, "Si 3p": {"electrons_per_atom": 0.9, "centre_eV": -3.16, "lower_mark_eV": -3.9, "upper_mark_eV": -2.3}, "O 2p": {"electrons_per_atom": 5.0, "centre_eV": -1.6, "lower_mark_eV": -3.9, "upper_mark_eV": -0.2}}, "shares_within_0.3_eV_of_the_valence_band_top_percent": {"O 2p": 94, "La 4f": 2, "La 5d": 1, "the rest": 3}, "shares_within_0.3_eV_of_the_conduction_band_bottom_percent": {"La 4f": 53, "La 5d": 16, "O 2p": 2, "the rest": 28}, "shares_of_the_highest_filled_state_percent": {"O 2p": 94, "La 4f": 2, "La 5d": 1, "the rest": 3}, "shares_of_the_lowest_empty_state_percent": {"La 4f": 20, "La 5d": 6, "O 2p": 1, "the rest": 73}}, "ground_state": {"method": "r²SCAN", "program": "our DFT code", "energy_above_hull_meV_per_atom": 26, "magnetic_order": "none"}, "notes_on_the_results": {"notes": ["The highest energy at which Cs 5p holds most of the states is −6.09 eV, and the next band begins 1.00 eV above that."]}, "run_times": {"this_property": ["Our DFT code, r²SCAN single point with density of states (14 atoms, 100 k-points, 800-point k-mesh for the density of states): 1.8 min on 16 vCPUs (Intel Xeon)."]}}